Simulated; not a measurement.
{"formula": "Na3TeF", "space_group": "Pm-3m", "property": "spin–orbit splittings at the band edges", "method": {"name": "r²SCAN with spin–orbit coupling", "program": "dft", "known_error": "In our tests on 11 semiconductors with no atom heavier than tellurium, r²SCAN's split-off energies were typically 5% under the measured ones (in Carrier and Wei, arXiv:cond-mat/0403409), while its gaps are usually too narrow, and its spin splittings have had only one test against measurement (Sakano et al., arXiv:1205.3005)."}, "notes": ["The bands, and so the gap, were made self-consistent with spin–orbit coupling, with no atom moved.", "The crystal has an inversion, which with time reversal keeps every level twofold, so no band's spins are split.", "The remaining notes are on the crystal's structure and ground state.", "The gap in r²SCAN is typically 20 to 30% too narrow, by our tests."], "values": {"r²SCAN_gap_without_the_coupling_eV": 3.02, "r²SCAN_gap_with_the_coupling_eV": 2.99, "valence_top_at": "X", "conduction_bottom_at": "Γ", "valence_spin_splitting_meV": 0, "valence_spin_splitting_coefficient_α_eV_Å": 0, "conduction_spin_splitting_meV": 0, "conduction_spin_splitting_coefficient_α_eV_Å": 0}, "structure": {"cell": {"a": 4.668}, "sites": [["Na", "3c", 0, 0.5, 0.5], ["Te", "1a", 0, 0, 0], ["F", "1b", 0.5, 0.5, 0.5]], "relaxed_in": "r²SCAN", "starting_structure": "a calculated one from the Alexandria database"}, "ground_state": {"method": "r²SCAN", "program": "dft", "energy_above_hull_meV_per_atom": 0, "magnetic_order": "none"}, "notes_on_the_results": {"notes": ["Without the coupling, neither edge is a threefold level that lies clear of the other bands, so no split-off energy is given."]}, "run_times": {"this_property": ["r²SCAN+SOC single point with band energies (5 atoms, 5×5×5 k-mesh, with a search for the band edges over many further k-points): 2 s on 16 vCPUs (AMD EPYC)."]}}